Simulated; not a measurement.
{"molecule": "GeH2MeCl", "what": "The cross section and rate for the ionisation of chloro(methyl)germane by electrons, with its polarisability, in the gas", "formula": "CH5ClGe", "ligands": {"Me": "methyl"}, "about": "Each species is calculated as one molecule in vacuum, in its lowest form found. Molecules are chosen to fill series, and some have never been made.", "series": ["The ions of GeHₙMeCl, in the gas"], "method": {"structure": "The lowest form found of the neutral, a singlet, from starts that the learned potential OrbMol-v2 proposed. It was relaxed in ωB97X-D3(BJ), in PySCF.", "cross_section": "The binary-encounter-Bethe (BEB) model of Kim and Rudd (Phys. Rev. A 50, 3954), a formula with no fitted constant, on the binding and kinetic energies of Hartree–Fock orbitals from PySCF 2.15.1. Those are in def2-TZVP. The level with the largest share (96%) of the orbital that ωB97X-D3(BJ)'s ion lacks is moved to ωB97M-V's vertical ionisation energy, as is any that lies above that, and the others keep Hartree–Fock's energies, which are often too deep. The rates depend strongly on those levels, so they're rougher than the peak. It's the total over all the ions that a collision gives, but leaves out excitation followed by autoionisation. Orbitals of like energies are listed together. Atoms beyond Ne have that basis uncontracted, and SBKJC core potentials, after Huo and Kim (Chem. Phys. Lett. 319, 576). Ionisation from those cores is left out.", "on_G₀W₀'s_levels": "The same sum, on ωB97X-D3(BJ)'s orbitals in that basis, with their binding energies from PySCF's G₀W₀ (density-fitted, by analytic continuation), and with no level moved. Each estimates a band of the photoelectron spectrum, without spin–orbit coupling, though beyond about 20 eV a real band often breaks up into satellites. Levels that DFT puts deeper than 40 eV only keep DFT's energies, and are marked so. A level's make-up is Löwdin's, in the free atoms' orbitals.", "dipole_and_polarisability": "ωB97M-V without its VV10 term, in PySCF, with all electrons in x2c-TZVPPall and diffuse functions. The polarisability is the electronic part alone, from the dipole in small static fields."}, "checks_against_measurements": ["On 13 measured peak cross sections of main-group molecules (etchants, CO2 and halides of Si, Ga, Ge and Sn), BEB on Hartree–Fock's levels is off by a mean of 1.54 Å² (20.6%), and it misses the limits that were set beforehand (20% in values, 50% in their differences, and 85% of those with the right sign). Its mean signed error is -9.8%, and its largest is 3.71 Å². Its differences between related molecules are 38% off, and 10 of the 11 that are clearly not zero have the right sign. On those 13, BEB on G₀W₀'s levels is off by 22.7%, and misses the limits too. On 7 more (alcohols, oxides of nitrogen and C2H2), which are too few to judge, the two are off by 12.5% and 20.6%, or 16.1% and 19.5% with a rough value for SiMe4.", "The rates, and the cross sections away from the peak, aren't checked.", "On 240 measured photoelectron bands up to 20 eV, of 50 small closed-shell molecules with no metal (matched in order), G₀W₀ is off by a mean of 0.24 eV (1.6%) and at most 1.0 eV, which passes the limit of 3% that was set beforehand. On 58 measured first bands of closed shells, many with heavy atoms, G₀W₀ is off by a mean of 0.15 eV (1.3%) and at most 0.5 eV, which passes the limit of 3% that was set beforehand. Radicals' aren't checked.", "On 16 measured polarisabilities (of hydrides, halides, three metallocenes and OsO4), ωB97M-V is off by a mean of 0.31 Å³ (3.6%), which passes the limit of 6% that was set beforehand, as do its trends. It had no case like this one, so this counts as unchecked."], "vertical_ionisation_energy_eV": {"ωB97M-V": 10.86, "PBE0-D3(BJ)": 10.61, "r²SCAN-D4": 10.48, "B2GP-PLYP-D3(BJ)": 10.86, "CCSD(T)": 10.96}, "Hartree–Fock_orbitals_[binding_eV,kinetic_eV,electrons]": [[11.6, 24.6, 2, "moved to the ionisation energy"], [11.8, 21.5, 2], [13.3, 21.6, 4], [13.6, 17.2, 2], [15.8, 24.2, 4], [19.6, 13.6, 2], [26.1, 31.1, 2], [29.2, 13.9, 2], [305.7, 435.9, 2]], "BEB_cross_section_Å²": {"12 eV": 0.164, "15 eV": 1.25, "20 eV": 3.74, "30 eV": 7.16, "50 eV": 9.71, "70 eV": 10.1, "100 eV": 9.58, "200 eV": 7.31, "500 eV": 4.15, "1000 eV": 2.48}, "its_peak": {"eV": 68, "Å²": 10.1}, "BEB_rate_coefficient_for_Maxwellian_electrons_m³_per_s": {"kT = 2 eV": {"value": 1.7e-16, "with_the_methods'_highest_and_lowest_ionisation_energies": [1.7e-16, 1.9e-16]}, "kT = 3 eV": {"value": 1.7e-15, "with_the_methods'_highest_and_lowest_ionisation_energies": [1.7e-15, 1.8e-15]}, "kT = 5 eV": {"value": 1.3e-14, "with_the_methods'_highest_and_lowest_ionisation_energies": [1.3e-14, 1.3e-14]}, "kT = 10 eV": {"value": 7e-14, "with_the_methods'_highest_and_lowest_ionisation_energies": [7e-14, 7.2e-14]}}, "on_G₀W₀'s_levels": {"G₀W₀_levels_[binding_eV,kinetic_eV,electrons,make-up]": [[11.1, 24.9, 2, "65% Cl 3p"], [11.3, 22.0, 2, "75% Cl 3p, 20% H 1s"], [12.5, 22.6, 2, "40% Cl 3p, 32% C 2p"], [12.9, 21.4, 2, "56% Cl 3p"], [13.0, 17.6, 2, "41% H 1s, 29% Ge 4p"], [15.0, 24.2, 4, "53% C 2p, 34% H 1s"], [18.2, 14.3, 2, "38% Ge 4s, 29% H 1s"], [23.1, 31.3, 2, "48% C 2s, 35% H 1s"], [24.7, 13.8, 2, "80% Cl 3s"], [279.7, 435.5, 2, "99% C 1s", "DFT's"]], "BEB_cross_section_Å²": {"12 eV": 0.187, "15 eV": 1.5, "20 eV": 4.28, "30 eV": 7.98, "50 eV": 10.6, "70 eV": 10.9, "100 eV": 10.3, "200 eV": 7.82, "500 eV": 4.42, "1000 eV": 2.63}, "its_peak": {"eV": 66, "Å²": 10.9}, "BEB_rate_coefficient_for_Maxwellian_electrons_m³_per_s": {"kT = 2 eV": 2e-16, "kT = 3 eV": 2e-15, "kT = 5 eV": 1.5e-14, "kT = 10 eV": 7.8e-14}, "agreement": "Its first level, at 11.12 eV, is 2% above ωB97M-V's vertical ionisation energy without its spin–orbit shift. Its peak is 8% above that on Hartree–Fock's levels, and its rate at kT = 3 eV is 16% above theirs."}, "in_ωB97M-V": {"dipole_moment_D": 2.51, "mean_polarisability_Å³": 8.79}, "atoms_in_ωB97X-D3(BJ)_Å": "Ge 0.000 0.000 0.000; H -0.660 -1.141 0.780; H -0.294 1.355 0.653; C 1.890 -0.295 -0.307; H 2.428 -0.325 0.643; H 2.037 -1.241 -0.829; H 2.295 0.513 -0.919; Cl -0.962 0.038 -1.935", "run_times": ["ωB97X-D3(BJ) relaxations of a neutral species, with its vibrations, and its single points in four functionals and with spin–orbit coupling, and its ions at that structure, its Hartree–Fock orbitals and its dipole in small fields, in PySCF (8 atoms): 246 s on 4 vCPUs (AMD EPYC).", "ωB97X-D3(BJ) single points of a neutral and its cation, with the neutral's Hartree–Fock orbitals and G0W0 levels, in PySCF (8 atoms): 33 s on 4 vCPUs (AMD EPYC)."]}